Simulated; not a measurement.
{"formula": "GdAl2", "space_group": "Fd-3m", "property": "the elastic constants, and the bulk, shear and Young's moduli", "method": {"name": "small strains, starting from the crystal as relaxed in r²SCAN", "program": "VASP 6.6.1", "run_in": "r²SCAN", "as_run": ["VASP strained the relaxed crystal, in r²SCAN."], "in_general": "The cell is strained slightly along each independent direction, its atoms are relaxed, and the elastic constants are read from the stresses, in the ground state's own method and magnetic order. The moduli are Hill's means for a dense polycrystal at 0 K. They say how a perfect crystal gives at first, and nothing of when it yields or breaks. Our DFT code, VASP or ABINIT gives the forces and stresses, and our own scripts fit the constants to them. Outside our DFT code they also relax the atoms, and they correct VASP's stress for its cutoff."}, "notes": ["VASP strained the relaxed crystal, in r²SCAN."], "structure": {"origin_choice": 2, "cell": {"a": 7.883}, "sites": [["Gd", "8a", 0.125, 0.125, 0.125], ["Al", "16d", 0.5, 0.5, 0.5]], "relaxed_in": "r²SCAN", "starting_structure": "a calculated one from the Materials Project"}, "values": {"bulk_modulus_in_GPa": 82, "shear_modulus_in_GPa": 69, "Young's_modulus_in_GPa": 161}, "notes_on_the_results": {"notes": ["Elastic constants in GPa (atoms relaxed under strains of about 2%): C₁₁ = 178, C₁₂ = 34.0, C₄₄ = 66.7.", "A polycrystal, by Hill's mean: bulk modulus 82.1 GPa, shear modulus 68.8 GPa, Young's modulus 161 GPa, Poisson's ratio 0.17."]}, "run_times": {"this_calculation": ["The learned potential PET-OMat, finite-difference Hessian to precondition DFT's relaxation, 3 runs (6 atoms): 1 to 7 s each on 4 vCPUs (Intel Xeon), summing to 15 s.", "VASP, r²SCAN relaxation in a fixed cell for the elastic constants, 2 runs (6 atoms, 12×12×12 k-mesh, spin-polarised): 14 min (2 steps) and 20 min (3 steps) on 32 vCPUs.", "VASP, r²SCAN relaxation in a fixed cell for the elastic constants (6 atoms, 12×12×12 k-mesh, spin-polarised, 1 step): 7.7 min on 16 vCPUs (AMD EPYC).", "Together these used 20 vCPU-hours."]}}